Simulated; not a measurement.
{"formula": "Sr3Pd2Sb4", "space_group": "C2/m", "property": "Mössbauer parameters", "of": {"nucleus": "121Sb"}, "method": {"name": "r²SCAN+rVV10", "program": "dft", "known_error": "In our tests its isomer shifts missed 16 measured ones by 0.5 mm/s on average, and its quadrupole couplings missed 83 measured ones of various elements, three of them Sb's, by 10% in the median."}, "notes": ["The parameters are for atoms at rest. Velocities are for the γ ray of 37.13 keV. The coupling is eQVzz, for the ground level's tabulated quadrupole moment Q of −543 mb (Stone, IAEA, INDC(NDS)-0833, 2021). A site's number counts its element's sites in the structure's order.", "The isomer shift is against InSb, from the density at the nucleus by a straight line that is fitted to the measured shifts of 16 sites. In our tests that line put InSb itself at +0.47 mm/s, and not at zero. How well it ranks similar crystals hasn't been tested.", "Spin–orbit coupling is left out, which can move the gradients at and beside Sb. In our tests it moved some heavy elements' by next to nothing, and Bi's in Bi₂Se₃ by over half."], "structure": {"cell": {"a": 12.016, "b": 4.776, "c": 9.052, "beta": 100.66}, "sites": [["Sr", "2a", 0, 0, 0], ["Sr", "4i", 0.3417, 0, 0.3402], ["Pd", "4i", 0.3943, 0, 0.7138], ["Sb", "4i", 0.0641, 0, 0.3801], ["Sb", "4i", 0.2816, 0, 0.9296]], "relaxed_in": "r²SCAN+rVV10", "starting_structure": "a calculated one from the Alexandria database"}, "values": {"sites": {"Sb1": {"isomer_shift_mm_per_s": 1.26, "quadrupole_coupling_mm_per_s": -13.37, "Vzz_1e21_V_per_m2": 30.5, "asymmetry": 0.24, "Vzz_axis": "towards a neighbouring Sb"}, "Sb2": {"isomer_shift_mm_per_s": -0.19, "quadrupole_coupling_mm_per_s": -14.9, "Vzz_1e21_V_per_m2": 34.0, "asymmetry": 0.67, "Vzz_axis": "along b"}}, "mean_isomer_shift_mm_per_s": 0.54}, "ground_state": {"method": "r²SCAN+rVV10", "program": "dft", "energy_above_hull_meV_per_atom": 36, "magnetic_order": "none"}, "notes_on_the_results": {"notes": ["By Löwdin's projections, Sb1's valence shell holds 1.48 s and 3.68 p electrons, of which the p orbital along the axis of Vzz holds 0.99 electrons, and the two across it 1.35 each on average; Sb2's valence shell holds 1.55 s and 3.52 p electrons, of which the p orbital along the axis of Vzz holds 0.93 electrons, and the two across it 1.29 each on average. These counts move charge from anions to cations, so they compare only between sites with like neighbours, and to about 0.03 electron. In our tests such counts followed large changes of a gradient, but not always those of about 10%. In a few test crystals an s electron was worth about −19 mm/s of shift, and a p electron +1."]}, "run_times": {"this_property": ["r²SCAN+rVV10 single point with electric field gradients, 2 runs (9 atoms): 24 s (768 k-points) and 32 s (1,600 k-points) on 16 vCPUs (AMD EPYC).", "r²SCAN+rVV10 single point (9 atoms, 384 k-points): 15 s on 16 vCPUs (AMD EPYC).", "Together these used 19 vCPU-minutes."]}}